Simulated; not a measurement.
{"formula": "EuCuSb", "space_group": "P6_3/mmc", "property": "magnetic ground state among collinear orders", "method": {"name": "r²SCAN", "program": "dft", "known_error": "On compounds whose moments are Eu's in our tests, it told rightly whether a magnet has a net moment or is an antiferromagnet in 40 of 65, gave a net moment to 25 of the 51 antiferromagnets, and gave moments to all 6 that have no magnetic order. Its competing phases and elements may have used one too. Put on one zero, their energies agreed within 0.13 meV per atom in nine of ten, but about one magnetic run in fifty ended in another state."}, "notes": ["The moments are spins alone, and a site's is that within a sphere whose radius is about 0.4 of its atom's shortest bond.", "The values with spin–orbit coupling rest on a further run, with no atom moved and the spins started along c. All the others leave it out.", "The polarisation is averaged over about 0.1 eV.", "Eu's filled 4f levels lie too high, and can add states of one spin at the Fermi level, so the polarisation may be far too large.", "r²SCAN puts Eu's filled 4f levels too high, which narrows the gap of a compound of divalent Eu or closes it, and its volume can be 5% too small.", "r²SCAN can choose the wrong magnetic order in a metal."], "caution": "Some of these results are doubtful; see the notes after them.", "structure": {"cell": {"a": 4.464, "c": 8.569}, "sites": [["Eu", "2a", 0, 0, 0], ["Cu", "2c", "1/3", "2/3", 0.25], ["Sb", "2d", "1/3", "2/3", 0.75]], "relaxed_in": "r²SCAN", "starting_structure": "a calculated one from the Materials Project"}, "values": {"magnetic_order": "ferromagnetic", "kind_of_order_is_decided_in_this_method": true, "net_moment_μB_per_formula_unit": 7.01, "magnetisation_T": 1.1, "site_moments_μB": {"Eu": 6.88, "Sb": -0.04}, "spin_polarisation_at_fermi_level_percent": 95, "with_spin_orbit": {"sizes_of_spin_moments_μB": {"Eu": 6.83}, "net_spin_moment_μB_per_formula_unit": 6.99}, "without_it_on_the_same_k_points": {"sizes_of_spin_moments_μB": {"Eu": 6.88}, "net_spin_moment_μB_per_formula_unit": 7.01}, "list_of_orders": [{"order": "parallel spins", "energy_meV_per_magnetic_atom": 0}, {"order": "spins opposed in half of the Eu–Eu pairs at 4.28 Å and none at 4.46 Å", "energy_meV_per_magnetic_atom": 8.8}, {"order": "spins opposed in all of the Eu–Eu pairs at 4.28 Å and none at 4.46 Å", "energy_meV_per_magnetic_atom": 16.2}, {"order": "spins opposed in none of the Eu–Eu pairs at 4.28 Å and 2/3 at 4.46 Å", "energy_meV_per_magnetic_atom": 18.2}]}, "measured": ["The measured magnetic order of its Eu atoms is antiferromagnetic, with up-up-down-down and helical phases coexisting, at 3 K, by neutron diffraction, on a single crystal (Takahashi et al., arXiv:2010.06841, 2020).", "A real order can be non-collinear, or repeat over a longer distance than any of the few arrangements that are calculated.", "Measured: saturation moment per atom 2.067 μB (hexagonal ABC-type layered, single crystal, 2 K, magnetisation).", "Measured: saturation moment per atom 2.167 μB (hexagonal ABC-type layered, single crystal, 2 K, magnetisation)."], "ground_state": {"method": "r²SCAN", "program": "dft", "energy_above_hull_meV_per_atom": 0}, "notes_on_the_results": {"notes": ["By their coarse meshes of k-points, the list's energies can be several meV off.", "This is the lowest state found from six collinear starts. The list's distances and energies, per Eu, are from rougher runs with fewer k-points, on the structure relaxed from parallel spins. With the two compared states relaxed and with the full k-points, the best other state of short period lies 16.5 meV per Eu higher. An order that turns over less often, as with two layers up and two down, lies closer to parallel spins, at +8.7 meV per Eu with the full k-points, but isn't counted as the best other state. The list leaves out further states, from +19.4 up.", "It isn't a half-metal: the minority spin has a gap of 0.19 eV, but the Fermi level lies 0.12 eV below it.", "Spin–orbit coupling takes the ground state's density of states at the Fermi level from 0.26 to 0.55 per eV per atom. So large a change may come from a sharp peak, and is then unreliable."]}}